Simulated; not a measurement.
{"material": "amorphous La₀.₇Zr₀.₃O₁.₆₅ on 4H-SiC", "family": "amorphous insulators on GaN and silicon carbide", "design": {"channel": "4H-SiC", "host": "La", "guest": "Zr", "share": 0.3, "nitrogen": 0}, "what": "one cell of amorphous La₀.₇Zr₀.₃O₁.₆₅", "formula": "La26Zr11O61", "method": "Quenched from the melt with the learned potential PET-MAD, which also gave the vibrations, and relaxed with its cell in r²SCAN (our DFT code). The gap with vibrations is from one snapshot, so its difference from the gap at rest is noisy. A gap is at Γ. It passes over one filled level for every 20 anions, and up to as many empty ones that are spread over fewer than ten atoms. The optical permittivity is from r²SCAN in VASP.", "check_against_measurements": {"summary": "Barriers for holes were compared with 18 photoemission values from three groups, mostly of simple oxides on GaN. A change of insulator within one group's values was 0.63 eV off, against 1.03 eV for predicting no change, but among the metal oxides alone it was hardly better than predicting no change. Barriers for electrons failed the same check (1.6 eV off, no better than no change), and oxynitrides, the interface's own dipole and the other properties are unchecked.", "properties": {"barrier for holes": {"bar": "missed, with an error in a change of 0.63 eV, where 0.5 was allowed and predicting no change gives 1.03", "least_change_taken_as_resolved": "0.65 eV"}}, "failed": {"barrier for electrons": "an error in a change of 1.63 eV, against a bar of 0.50 and 1.60 for predicting no change"}}, "known_limit": "Against 12 measured cases on GaN and SiC, ten of this method's conduction edges were within about 0.8 eV, as often high as low. MgO's was about 3 eV too low, and that of an oxide of Al and Ti 1.5 eV too high. So a change in the barrier for electrons between insulators was no better than predicting none.", "caveats": ["By our own rule, a cell is partly crystallised if its cations' strongest Bragg peak is over half a perfect crystal's. Glassy ones have 0.15 to 0.4 of it, and some lie between.", "The hybrid's gaps of these glasses can miss those of real films by about 2 eV either way. Silica's is 9.9 eV against a measured 8.9 (Afanas'ev and Stesmans, 2000), and MgO's barriers on GaN are 2.3 eV for holes and 0.1 for electrons, against a measured 1.2 and 2.8 (Supardan and colleagues, 2019)."], "quench_ps": 13.8, "partly_crystallised": false, "density_g_cm3": 5.779, "optical_permittivity_zz": 4.181, "gap_ev": {"r2scan": 4.078, "hse06": 5.102, "dielectric_dependent_pbe0": 5.755, "dielectric_dependent_pbe0_with_vibrations": 5.555}, "cations": {"La": {"anions_around": 6.769, "median_bond_angstrom": 2.49}, "Zr": {"anions_around": 5.727, "median_bond_angstrom": 2.092}}, "largest_force_left_ev_angstrom": 0.036, "structure_from_learned_potential": {"lattice_angstrom": [[11.688, 0.0, 0.0], [0.0, 11.688, 0.0], [0.0, 0.0, 11.688]], "sites_fractional": [["O", 0.1987, 0.3661, 0.7433], ["La", 0.9883, 0.3995, 0.0672], ["La", 0.6609, 0.5301, 0.908], ["La", 0.7983, 0.5929, 0.3443], ["O", 0.7693, 0.0377, 0.201], ["O", 0.4453, 0.7019, 0.3153], ["Zr", 0.6981, 0.2629, 0.4273], ["La", 0.2688, 0.5726, 0.0649], ["La", 0.3366, 0.8678, 0.2728], ["Zr", 0.8127, 0.8635, 0.2085], ["O", 0.6443, 0.3321, 0.9843], ["O", 0.7702, 0.5443, 0.7252], ["La", 0.0381, 0.063, 0.3903], ["La", 0.985, 0.3609, 0.399], ["O", 0.3681, 0.4672, 0.2575], ["O", 0.8188, 0.7103, 0.5224], ["O", 0.9962, 0.556, 0.4194], ["O", 0.2873, 0.7417, 0.958], ["La", 0.9975, 0.0363, 0.044], ["O", 0.08, 0.9248, 0.8904], ["La", 0.2713, 0.8979, 0.5726], ["La", 0.0155, 0.7459, 0.4981], ["O", 0.8559, 0.3805, 0.2359], ["O", 0.4701, 0.9317, 0.8353], ["O", 0.1446, 0.8692, 0.3753], ["Zr", 0.7458, 0.2127, 0.9069], ["O", 0.2494, 0.8465, 0.7503], ["O", 0.7827, 0.4001, 0.4886], ["O", 0.439, 0.8998, 0.1109], ["La", 0.9214, 0.3907, 0.7246], ["O", 0.9673, 0.9591, 0.2454], ["O", 0.6845, 0.8797, 0.0817], ["Zr", 0.0753, 0.8133, 0.2111], ["O", 0.6136, 0.5347, 0.2376], ["O", 0.607, 0.1644, 0.5269], ["O", 0.0063, 0.3145, 0.8887], ["La", 0.429, 0.1722, 0.4159], ["O", 0.2045, 0.6951, 0.2172], ["O", 0.4737, 0.3157, 0.6888], ["O", 0.5244, 0.5397, 0.7638], ["Zr", 0.8332, 0.2032, 0.2124], ["La", 0.6064, 0.8028, 0.4962], ["O", 0.2116, 0.1719, 0.3856], ["O", 0.5416, 0.3699, 0.4181], ["O", 0.6258, 0.0966, 0.9188], ["La", 0.1901, 0.2204, 0.6011], ["O", 0.1974, 0.6639, 0.5391], ["O", 0.0062, 0.2835, 0.5795], ["La", 0.4875, 0.1236, 0.7355], ["O", 0.829, 0.7358, 0.875], ["O", 0.0601, 0.6129, 0.0182], ["Zr", 0.8179, 0.7068, 0.6969], ["O", 0.8542, 0.1848, 0.3904], ["O", 0.6002, 0.6015, 0.4855], ["O", 0.6579, 0.2293, 0.2581], ["O", 0.6917, 0.7958, 0.3109], ["O", 0.0273, 0.5742, 0.6987], ["O", 0.1119, 0.1283, 0.7694], ["La", 0.2209, 0.2494, 0.1877], ["O", 0.8669, 0.0493, 0.8383], ["O", 0.014, 0.1914, 0.2153], ["O", 0.4602, 0.5055, 0.0141], ["O", 0.8595, 0.2081, 0.0393], ["O", 0.2781, 0.5847, 0.7735], ["La", 0.5296, 0.3631, 0.1458], ["La", 0.4347, 0.7311, 0.7819], ["La", 0.5695, 0.0468, 0.1608], ["Zr", 0.8936, 0.6694, 0.0152], ["O", 0.7441, 0.3023, 0.7629], ["La", 0.6742, 0.8966, 0.8825], ["Zr", 0.1701, 0.2458, 0.8863], ["O", 0.5838, 0.717, 0.9327], ["La", 0.1183, 0.7276, 0.8358], ["O", 0.4384, 0.8022, 0.5875], ["La", 0.6164, 0.4388, 0.6213], ["O", 0.0712, 0.0, 0.5803], ["La", 0.2048, 0.5502, 0.3579], ["O", 0.1811, 0.9257, 0.1338], ["O", 0.4763, 0.9961, 0.3395], ["La", 0.2975, 0.9454, 0.9528], ["O", 0.2097, 0.4162, 0.5098], ["O", 0.1665, 0.1364, 0.0214], ["O", 0.3538, 0.0841, 0.586], ["O", 0.9337, 0.7465, 0.3003], ["O", 0.3411, 0.1954, 0.8516], ["O", 0.8514, 0.5048, 0.9734], ["Zr", 0.1818, 0.5228, 0.6459], ["O", 0.7799, 0.6737, 0.1409], ["O", 0.4195, 0.2009, 0.1971], ["O", 0.6766, 0.8, 0.6958], ["La", 0.5709, 0.7226, 0.1309], ["Zr", 0.0049, 0.9916, 0.7499], ["La", 0.3861, 0.4082, 0.8355], ["O", 0.118, 0.4194, 0.2352], ["O", 0.9669, 0.8164, 0.6963], ["O", 0.22, 0.3752, 0.0064], ["O", 0.9471, 0.8294, 0.0786], ["Zr", 0.5, 0.5387, 0.358]]}, "structure_after_r2scan": {"lattice_angstrom": [[11.705, 0.241, -0.04], [0.241, 11.545, 0.256], [-0.04, 0.256, 11.9]], "sites_fractional": [["O", 0.1707, 0.3798, 0.7553], ["La", 0.9779, 0.3948, 0.0837], ["La", 0.6692, 0.516, 0.9039], ["La", 0.7876, 0.6024, 0.3511], ["O", 0.7346, 0.0139, 0.2711], ["O", 0.4304, 0.6849, 0.287], ["Zr", 0.6948, 0.2519, 0.4237], ["La", 0.2671, 0.5678, 0.0714], ["La", 0.3281, 0.8559, 0.2731], ["Zr", 0.8053, 0.8672, 0.2122], ["O", 0.6548, 0.322, 0.9859], ["O", 0.78, 0.5588, 0.7246], ["La", 0.0483, 0.0627, 0.3864], ["La", 0.9695, 0.3571, 0.3999], ["O", 0.3666, 0.4564, 0.2545], ["O", 0.8097, 0.7211, 0.5248], ["O", 0.9912, 0.5538, 0.4165], ["O", 0.2915, 0.7357, 0.957], ["La", 0.0086, 0.0444, 0.0312], ["O", 0.084, 0.9217, 0.8843], ["La", 0.2738, 0.9025, 0.5668], ["La", 0.0124, 0.7392, 0.4982], ["O", 0.8527, 0.3485, 0.2275], ["O", 0.4702, 0.9313, 0.843], ["O", 0.1336, 0.8753, 0.3755], ["Zr", 0.7581, 0.2052, 0.8984], ["O", 0.2532, 0.8475, 0.7414], ["O", 0.7736, 0.3965, 0.4706], ["O", 0.4351, 0.8958, 0.1179], ["La", 0.9404, 0.4068, 0.7458], ["O", 0.9438, 0.9877, 0.2299], ["O", 0.6843, 0.8928, 0.0837], ["Zr", 0.0661, 0.8192, 0.2153], ["O", 0.613, 0.5277, 0.2343], ["O", 0.6046, 0.1507, 0.523], ["O", 0.9943, 0.2863, 0.9211], ["La", 0.422, 0.1773, 0.4181], ["O", 0.1849, 0.6899, 0.2235], ["O", 0.4963, 0.3213, 0.6931], ["O", 0.5326, 0.5438, 0.7605], ["Zr", 0.8366, 0.1644, 0.2221], ["La", 0.6081, 0.8163, 0.4922], ["O", 0.2058, 0.1806, 0.3852], ["O", 0.5387, 0.3603, 0.4159], ["O", 0.635, 0.1043, 0.8672], ["La", 0.1853, 0.2226, 0.6134], ["O", 0.2001, 0.6608, 0.5214], ["O", 0.0069, 0.3158, 0.5879], ["La", 0.4896, 0.1242, 0.7258], ["O", 0.8475, 0.7567, 0.8698], ["O", 0.0628, 0.6191, 0.0097], ["Zr", 0.8214, 0.7238, 0.6976], ["O", 0.8609, 0.1728, 0.3987], ["O", 0.5963, 0.6014, 0.4713], ["O", 0.6612, 0.2223, 0.2602], ["O", 0.6779, 0.7826, 0.3051], ["O", 0.0314, 0.5946, 0.6863], ["O", 0.1089, 0.1361, 0.7796], ["La", 0.2219, 0.2448, 0.1846], ["O", 0.8761, 0.0637, 0.8323], ["O", 0.0206, 0.1897, 0.1965], ["O", 0.4543, 0.4917, 0.006], ["O", 0.8233, 0.1435, 0.0548], ["O", 0.2847, 0.5876, 0.761], ["La", 0.5376, 0.3568, 0.1434], ["La", 0.4416, 0.7333, 0.7799], ["La", 0.5591, 0.0369, 0.187], ["Zr", 0.8972, 0.6776, 0.0135], ["O", 0.7612, 0.3274, 0.773], ["La", 0.6743, 0.8999, 0.8843], ["Zr", 0.1716, 0.2513, 0.8927], ["O", 0.5987, 0.7104, 0.936], ["La", 0.122, 0.7288, 0.8317], ["O", 0.4434, 0.8026, 0.5856], ["La", 0.6323, 0.4452, 0.6217], ["O", 0.0834, 0.0292, 0.5825], ["La", 0.2028, 0.5318, 0.3583], ["O", 0.1752, 0.9261, 0.1407], ["O", 0.4588, 0.9813, 0.3563], ["La", 0.3011, 0.941, 0.955], ["O", 0.2405, 0.4139, 0.5256], ["O", 0.193, 0.1279, 0.018], ["O", 0.3502, 0.0893, 0.5835], ["O", 0.9257, 0.7669, 0.3133], ["O", 0.3352, 0.2082, 0.831], ["O", 0.8585, 0.5151, 0.9666], ["Zr", 0.1874, 0.5277, 0.6414], ["O", 0.792, 0.6708, 0.1461], ["O", 0.4217, 0.1974, 0.2033], ["O", 0.6765, 0.8178, 0.6959], ["La", 0.5739, 0.7206, 0.128], ["Zr", 0.0095, 0.0004, 0.7453], ["La", 0.3928, 0.4106, 0.829], ["O", 0.1108, 0.4162, 0.2377], ["O", 0.9682, 0.8337, 0.6824], ["O", 0.2142, 0.3747, 0.0095], ["O", 0.9455, 0.8342, 0.0865], ["Zr", 0.4994, 0.5302, 0.3517]]}, "run_times": ["r²SCAN and HSE06 on the channel's crystal in our DFT code (8 atoms): 8 s on 16 vCPUs (Intel Xeon).", "melt, quench and vibrations of the glass with PET-MAD, 6 runs (98 atoms): 1,840 to 1,894 s each on 4 vCPUs (AMD EPYC).", "r²SCAN relaxation of the glass in our DFT code, 6 runs (98 atoms): 285 to 915 s each on 16 vCPUs (AMD EPYC, Intel Xeon).", "levels of the glass in our DFT code, once with HSE06 and twice with dielectric-dependent PBE0, 6 runs (98 atoms): 290 to 583 s each on 16 vCPUs (AMD EPYC).", "melt and quench of the insulator on the channel with PET-MAD, 10 runs (270 atoms): 706 to 1,372 s each on 16 vCPUs (AMD EPYC, Intel Xeon).", "r²SCAN relaxation of the stack in our DFT code, 10 runs (366 atoms): 257 to 674 s each on 16 vCPUs (Intel Xeon)."]}